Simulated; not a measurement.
{"formula": "Pb4(BO3)2(SO4)", "space_group": "P2_1/c", "property": "relaxed structure and ground state", "method": {"name": "vdW-DF-cx", "program": "VASP 6.6.1", "in_general": "The crystal is relaxed with density functional theory in VASP, a plane-wave PAW code, using vdW-DF-cx, a nonlocal van der Waals functional, with spin. DFT starts from a learned potential's guess (PET-MAD or PET-OMat) where that lies near the starting structure, and from the starting structure too where the guess goes far. A few collinear magnetic orders are tried wherever a moment survives, and the relaxation keeps the starting symmetry unless such an order lowers it. All this is at 0 K, for perfectly ordered crystals, without zero-point energy, spin–orbit coupling or a Hubbard U. VASP gives the energies, forces and stresses, and our own optimiser moves the atoms and the cell, with the stress corrected for the finite cutoff.", "caveats": ["Spin–orbit coupling, which is left out, may narrow this gap. In our tests on 186 insulators with lead, pooled over methods from PBE and r²SCAN to hybrids and G₀W₀, it took 0.3 eV off the gap in the median, and up to 1.4."]}, "values": {"volume_Å3_per_atom": 14.53, "density_g_per_cm3": 7.01, "formation_energy_eV_per_atom": -1.71, "band_gap_eV": 3.0, "least_direct_gap_eV": 3.18, "magnetic_order": "none"}, "structure": {"cell": {"a": 6.925, "b": 15.873, "c": 9.562, "beta": 109.94}, "sites": [["Pb", "4e", -0.003, 0.1795, 0.4255], ["Pb", "4e", 0.1384, 0.0619, 0.7985], ["Pb", "4e", 0.3504, 0.0715, 0.1994], ["Pb", "4e", 0.452, 0.6712, 0.9063], ["B", "4e", 0.2009, 0.2447, 0.2271], ["B", "4e", 0.266, 0.5024, 0.9996], ["S", "4e", 0.2853, 0.6318, 0.5083], ["O", "4e", 0.0503, 0.2012, 0.7396], ["O", "4e", 0.0845, 0.5958, 0.5023], ["O", "4e", 0.1814, 0.5074, 0.8449], ["O", "4e", 0.2342, 0.068, 0.5758], ["O", "4e", 0.2573, 0.2426, 0.1023], ["O", "4e", 0.2819, 0.1833, 0.3369], ["O", "4e", 0.3016, 0.7231, 0.5535], ["O", "4e", 0.3096, 0.6242, 0.3593], ["O", "4e", 0.384, 0.5694, 0.0748], ["O", "4e", 0.4555, 0.5861, 0.6246]], "relaxed_in": "vdW-DF-cx", "starting_structure": "a measured one from the Crystallography Open Database", "before_relaxation": {"space_group": "P2_1/c", "cell": {"a": 6.936, "b": 15.878, "c": 9.605, "beta": 110.77}, "sites": [["Pb", "4e", 0.0065, 0.1779, 0.4249], ["Pb", "4e", 0.1447, 0.0603, 0.7964], ["Pb", "4e", 0.3497, 0.0714, 0.2047], ["Pb", "4e", 0.4379, 0.6756, 0.9053], ["B", "4e", 0.2041, 0.2479, 0.2257], ["B", "4e", 0.263, 0.5039, 0.9989], ["S", "4e", 0.2847, 0.6338, 0.512], ["O", "4e", 0.0576, 0.1973, 0.7388], ["O", "4e", 0.0853, 0.5986, 0.4966], ["O", "4e", 0.1791, 0.5066, 0.8438], ["O", "4e", 0.2309, 0.0648, 0.5754], ["O", "4e", 0.2607, 0.2471, 0.1042], ["O", "4e", 0.2796, 0.1848, 0.3329], ["O", "4e", 0.2956, 0.7232, 0.5596], ["O", "4e", 0.3177, 0.631, 0.369], ["O", "4e", 0.3844, 0.5701, 0.0724], ["O", "4e", 0.4489, 0.589, 0.6284]]}}, "measured": ["Measured at 294 K: a = 6.936 Å, b = 15.878 Å, c = 9.605 Å and β = 110.77° (Ruan et al., Journal of Solid State Chemistry, 2018; COD 1561146). The relaxed volume is 0.1% smaller. In the measured cell, the relaxed fractional coordinates put every atom within 0.15 Å of its measured place."], "notes_on_the_results": {"notes": ["Relaxed Pb₄(BO₃)₂(SO₄): space group P2_1/c, 68 atoms in the primitive cell, 14.53 Å³ per atom, 7.01 g/cm³", "Neighbours: Pb1 and Pb3 have 7 O at 2.31 to 3.00 Å [more O from 3.16 Å]. Pb2 and Pb4 have 5 O at 2.31 to 2.88 Å [more O from 3.02 Å]. B1 and B2 have 3 O at 1.38 to 1.40 Å. S has 4 O (1 at 1.49 and 3 at 1.50 Å). O1 has 1 B at 1.39 Å and 3 Pb (1 at 2.31, 1 at 2.71 and 1 at 2.92 Å). O2, O8 and O10 have 1 S at 1.49 to 1.50 Å and 2 Pb at 2.68 to 3.00 Å. O3 and O9 have 1 B at 1.38 to 1.39 Å and 2 Pb at 2.31 to 2.45 Å. O4 and O6 have 1 B at 1.39 to 1.40 Å and 3 Pb at 2.35 to 2.68 Å. O5 has 1 B at 1.38 Å and 3 Pb (1 at 2.36, 1 at 2.46 and 1 at 2.87 Å). O7 has 1 S at 1.50 Å and 2 Pb at 2.62 and 2.64 Å. The shortest Pb–B distance is 2.91 Å and Pb–Pb 3.60 Å.", "DFT ends in this structure both from the starting structure and from a learned potential's guess.", "Formation energy: −1.710 eV per atom, from fcc Pb (space group Fm-3m), α-rhombohedral B (space group R-3m), orthorhombic S₈ (space group Fddd) and O₂ molecules.", "Magnetism: no moments survive from a start with parallel spins.", "Band gap (vdW-DF-cx): 3.00 eV, indirect, from the zone-boundary point k = (0, 0.5, 0.5) to Γ. The least direct gap is 3.18 eV, at Γ. Spin–orbit coupling, which is left out, may narrow this gap. In our tests on 186 insulators with lead, pooled over methods from PBE and r²SCAN to hybrids and G₀W₀, it took 0.3 eV off the gap in the median, and up to 1.4. Here k is in the reciprocal axes of the conventional cell."]}, "run_times": {"this_calculation": ["The learned potential PET-MAD, first guess at the structure, which DFT may not use (68 atoms): 17 s on 4 vCPUs (Intel Xeon).", "VASP, vdW-DF-cx single point, 2 runs (68 atoms, 6 k-points, spin-polarised, light settings): 10 to 12 min each on 32 vCPUs (AMD EPYC).", "The learned potential PET-OMat, finite-difference Hessian to precondition DFT's relaxation, 3 runs (68 atoms): 21 to 28 s each on 4 vCPUs (Intel Xeon), summing to 72 s.", "VASP, vdW-DF-cx relaxation, 3 runs (68 atoms): from 30 min (6 k-points, 5 steps) to 52 min (24 k-points, 3 steps) on 32 vCPUs (AMD EPYC), summing to 2.0 h.", "VASP, vdW-DF-cx single point with band energies (68 atoms, 12 k-points, bands at 74 k-points): 68 min on 32 vCPUs (AMD EPYC).", "Together these used 112 vCPU-hours."]}}